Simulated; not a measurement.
{"material": "amorphous Hf₀.₉Si₀.₁O₁.₄₅N₀.₃₆ on SiGe", "family": "amorphous insulators on silicon, germanium and other cubic channels", "design": {"channel": "SiGe", "host": "Hf", "guest": "Si", "share": 0.1, "nitrogen": 0.2}, "what": "one cell of amorphous Hf₀.₉Si₀.₁O₁.₄₅N₀.₃₆", "formula": "Hf34N14O55Si4", "method": "Quenched from the melt with the learned potential PET-MAD, which also gave the vibrations, and relaxed with its cell in r²SCAN (our DFT code). The gap with vibrations is from one snapshot, so its difference from the gap at rest is noisy. A gap is at Γ. It passes over one filled level for every 20 anions, and up to as many empty ones that are spread over fewer than ten atoms. The optical permittivity is from r²SCAN in VASP.", "check_against_measurements": {"summary": "This method failed its check, against internal photoemission from one group on 12 channels and photoemission from seven groups on silicon. Between channels, a change in the insulator's conduction edge over the channel's valence edge was 0.68 eV off (root mean square), where 0.5 was allowed and predicting no change gives 0.70. A change of insulator was 0.69 eV off for electrons, against 0.64, and 0.87 for holes, against 0.92. Without silica, both were about twice as far off as predicting no change. Against internal photoemission, the conduction edges of insulators other than silica lay 0.5 eV too low on silicon, on average, and 0.5 eV too high on germanium. Barriers for holes were 0.7 eV too high on average, and Al₂O₃'s and HfO₂'s on silicon 0.9 to 2.3 eV too high. Nine of the alloy channels weren't compared, SiGe among them. The channel's gap, which the barrier for electrons subtracts, is unchecked, as are the density, the permittivity and the bonds.", "properties": {}}, "caveats": ["By our own rule, a cell is partly crystallised if its cations' strongest Bragg peak is over half a perfect crystal's. Glassy ones have 0.15 to 0.4 of it, and some lie between.", "The hybrid's gaps of these glasses can miss those of real films by about 2 eV either way. Silica's is 9.9 eV against a measured 8.9 (Afanas'ev and Stesmans, 2000)."], "quench_ps": 14.1, "partly_crystallised": true, "density_g_cm3": 8.894, "optical_permittivity_zz": 4.612, "gap_ev": {"r2scan": 3.543, "hse06": 4.438, "dielectric_dependent_pbe0": 4.912, "dielectric_dependent_pbe0_with_vibrations": 4.693}, "cations": {"Hf": {"anions_around": 6.382, "median_bond_angstrom": 2.128}, "Si": {"anions_around": 4.0, "median_bond_angstrom": 1.656}}, "largest_force_left_ev_angstrom": 0.045, "structure_from_learned_potential": {"lattice_angstrom": [[11.083, 0.0, 0.0], [0.0, 11.083, 0.0], [0.0, 0.0, 11.083]], "sites_fractional": [["Hf", 0.9785, 0.7487, 0.2726], ["O", 0.2684, 0.4053, 0.6139], ["O", 0.7339, 0.2522, 0.8273], ["Hf", 0.2298, 0.3084, 0.763], ["O", 0.742, 0.8414, 0.0427], ["O", 0.8036, 0.1137, 0.0622], ["O", 0.5332, 0.8914, 0.871], ["Si", 0.2716, 0.0129, 0.1708], ["O", 0.1293, 0.8816, 0.7382], ["O", 0.1273, 0.8454, 0.3479], ["O", 0.5182, 0.6609, 0.0024], ["O", 0.6039, 0.4763, 0.8201], ["O", 0.3173, 0.3577, 0.1893], ["N", 0.0944, 0.4447, 0.0888], ["Hf", 0.4313, 0.0389, 0.8102], ["Hf", 0.3185, 0.0274, 0.557], ["Si", 0.4999, 0.6385, 0.1482], ["O", 0.3938, 0.3798, 0.8236], ["Hf", 0.9227, 0.5056, 0.1366], ["Hf", 0.9829, 0.0575, 0.0548], ["O", 0.0822, 0.6784, 0.9237], ["Hf", 0.9596, 0.5689, 0.808], ["Hf", 0.556, 0.2973, 0.7834], ["Si", 0.0875, 0.3561, 0.9638], ["O", 0.9864, 0.6869, 0.4544], ["O", 0.5438, 0.7726, 0.1917], ["O", 0.9153, 0.0458, 0.6695], ["Hf", 0.8037, 0.2906, 0.9932], ["N", 0.2675, 0.5495, 0.413], ["O", 0.9786, 0.2503, 0.9764], ["O", 0.9084, 0.685, 0.0936], ["N", 0.8051, 0.3578, 0.1666], ["Hf", 0.6293, 0.3894, 0.2432], ["Hf", 0.6827, 0.825, 0.7909], ["O", 0.0346, 0.465, 0.5519], ["Hf", 0.4497, 0.5689, 0.8538], ["O", 0.754, 0.9783, 0.8496], ["N", 0.5605, 0.1327, 0.6892], ["N", 0.5867, 0.5607, 0.2454], ["Hf", 0.0879, 0.3021, 0.4988], ["Hf", 0.7506, 0.0952, 0.7246], ["O", 0.2123, 0.272, 0.9504], ["Hf", 0.4017, 0.4313, 0.4813], ["Hf", 0.2044, 0.6111, 0.0456], ["Hf", 0.7264, 0.9734, 0.1711], ["Hf", 0.1562, 0.8676, 0.9178], ["O", 0.1405, 0.002, 0.535], ["Hf", 0.3596, 0.2126, 0.3052], ["N", 0.2377, 0.7481, 0.5337], ["O", 0.7564, 0.1034, 0.3128], ["Hf", 0.5811, 0.2141, 0.5163], ["Hf", 0.8797, 0.5325, 0.4641], ["Hf", 0.0471, 0.0174, 0.3334], ["O", 0.1475, 0.9786, 0.1035], ["Hf", 0.4616, 0.8651, 0.0419], ["O", 0.7249, 0.6325, 0.4886], ["O", 0.0107, 0.3953, 0.333], ["O", 0.4441, 0.782, 0.4191], ["O", 0.0845, 0.0541, 0.894], ["O", 0.3471, 0.1352, 0.1323], ["N", 0.927, 0.9273, 0.2122], ["O", 0.7727, 0.376, 0.4071], ["N", 0.5635, 0.6881, 0.7237], ["O", 0.0088, 0.1579, 0.2094], ["N", 0.126, 0.6418, 0.2197], ["O", 0.7078, 0.9075, 0.625], ["N", 0.5057, 0.3183, 0.3649], ["O", 0.8288, 0.5269, 0.6706], ["O", 0.5043, 0.5853, 0.5086], ["Hf", 0.0729, 0.8187, 0.5607], ["N", 0.5483, 0.3715, 0.6077], ["O", 0.7445, 0.1442, 0.5365], ["Si", 0.8653, 0.783, 0.9937], ["O", 0.2957, 0.7533, 0.9733], ["O", 0.9837, 0.1685, 0.436], ["O", 0.0824, 0.2407, 0.6678], ["O", 0.4697, 0.1859, 0.9109], ["O", 0.5579, 0.3397, 0.0846], ["O", 0.8296, 0.7198, 0.8615], ["O", 0.6971, 0.8684, 0.3457], ["O", 0.8697, 0.4692, 0.9585], ["O", 0.8647, 0.5944, 0.2904], ["O", 0.2346, 0.06, 0.3099], ["O", 0.9399, 0.917, 0.4592], ["O", 0.0472, 0.6677, 0.6789], ["Hf", 0.7764, 0.9757, 0.4693], ["Hf", 0.3842, 0.3111, 0.0235], ["O", 0.3402, 0.4978, 0.9921], ["N", 0.2881, 0.1248, 0.7068], ["O", 0.3288, 0.6136, 0.7156], ["N", 0.2427, 0.3035, 0.4052], ["Hf", 0.6034, 0.7078, 0.3671], ["O", 0.9715, 0.8819, 0.9726], ["Hf", 0.0818, 0.0629, 0.717], ["Hf", 0.1836, 0.5741, 0.5962], ["Hf", 0.6454, 0.5411, 0.6411], ["Hf", 0.872, 0.2493, 0.3076], ["N", 0.0913, 0.4323, 0.8284], ["O", 0.3409, 0.8868, 0.1887], ["O", 0.4092, 0.9111, 0.6563], ["O", 0.3247, 0.9695, 0.9407], ["Hf", 0.4186, 0.7351, 0.6024], ["O", 0.3564, 0.6314, 0.1851], ["O", 0.562, 0.9961, 0.1101], ["Hf", 0.1819, 0.4489, 0.275], ["Hf", 0.2707, 0.7266, 0.3351], ["O", 0.4402, 0.1072, 0.4492]]}, "structure_after_r2scan": {"lattice_angstrom": [[10.92, -0.535, -0.286], [-0.535, 11.263, 0.121], [-0.286, 0.121, 11.05]], "sites_fractional": [["Hf", 0.9684, 0.7286, 0.2705], ["O", 0.2722, 0.4092, 0.6138], ["O", 0.7347, 0.2679, 0.8222], ["Hf", 0.2279, 0.3071, 0.7587], ["O", 0.7376, 0.8381, 0.0201], ["O", 0.8118, 0.1157, 0.0948], ["O", 0.5364, 0.9154, 0.8728], ["Si", 0.2742, 0.0158, 0.1666], ["O", 0.115, 0.8729, 0.7369], ["O", 0.1241, 0.8327, 0.3403], ["O", 0.516, 0.6807, 0.0075], ["O", 0.6092, 0.4931, 0.8286], ["O", 0.3118, 0.3565, 0.1846], ["N", 0.0979, 0.4354, 0.0802], ["Hf", 0.4351, 0.0546, 0.8143], ["Hf", 0.332, 0.0521, 0.5573], ["Si", 0.5055, 0.6565, 0.1537], ["O", 0.3974, 0.385, 0.8295], ["Hf", 0.9306, 0.4953, 0.1358], ["Hf", 0.9695, 0.0376, 0.0359], ["O", 0.071, 0.6671, 0.928], ["Hf", 0.9644, 0.5534, 0.8112], ["Hf", 0.5588, 0.313, 0.7814], ["Si", 0.0876, 0.348, 0.9561], ["O", 0.9791, 0.6754, 0.4509], ["O", 0.5608, 0.7925, 0.198], ["O", 0.9088, 0.044, 0.6521], ["Hf", 0.8026, 0.2764, 0.9929], ["N", 0.266, 0.5455, 0.4056], ["O", 0.9735, 0.2381, 0.9669], ["O", 0.8785, 0.6665, 0.096], ["N", 0.8024, 0.3463, 0.1636], ["Hf", 0.6471, 0.4174, 0.2545], ["Hf", 0.6861, 0.8481, 0.8151], ["O", 0.027, 0.4474, 0.5339], ["Hf", 0.4552, 0.5762, 0.858], ["O", 0.7964, 0.0155, 0.8682], ["N", 0.5589, 0.1506, 0.6868], ["N", 0.5862, 0.5806, 0.2552], ["Hf", 0.0751, 0.2876, 0.484], ["Hf", 0.7482, 0.1097, 0.7241], ["O", 0.2085, 0.271, 0.9451], ["Hf", 0.403, 0.4392, 0.4808], ["Hf", 0.2073, 0.6077, 0.0449], ["Hf", 0.7164, 0.9399, 0.1938], ["Hf", 0.1508, 0.8656, 0.9195], ["O", 0.1543, 0.9934, 0.5313], ["Hf", 0.3606, 0.2221, 0.3031], ["N", 0.2363, 0.7362, 0.5304], ["O", 0.7518, 0.0802, 0.3201], ["Hf", 0.6028, 0.2503, 0.5079], ["Hf", 0.8653, 0.5216, 0.4794], ["Hf", 0.0508, 0.9971, 0.3297], ["O", 0.1452, 0.9756, 0.0932], ["Hf", 0.4561, 0.8742, 0.0391], ["O", 0.7269, 0.6339, 0.4961], ["O", 0.0118, 0.3589, 0.3112], ["O", 0.4419, 0.7882, 0.4224], ["O", 0.0759, 0.0445, 0.8818], ["O", 0.3537, 0.1427, 0.1311], ["N", 0.9152, 0.9064, 0.2117], ["O", 0.7479, 0.3729, 0.4221], ["N", 0.5658, 0.7075, 0.7366], ["O", 0.0261, 0.1324, 0.1956], ["N", 0.1093, 0.6253, 0.2119], ["O", 0.696, 0.9348, 0.6474], ["N", 0.5059, 0.3438, 0.3629], ["O", 0.826, 0.5175, 0.6715], ["O", 0.4991, 0.6037, 0.5253], ["Hf", 0.0763, 0.8048, 0.5599], ["N", 0.553, 0.3916, 0.6083], ["O", 0.7538, 0.163, 0.5432], ["Si", 0.8533, 0.7642, 0.9911], ["O", 0.2888, 0.759, 0.9692], ["O", 0.9722, 0.1394, 0.4203], ["O", 0.0796, 0.2298, 0.6559], ["O", 0.4786, 0.1997, 0.9152], ["O", 0.5531, 0.3668, 0.0989], ["O", 0.8171, 0.7169, 0.8535], ["O", 0.7065, 0.8652, 0.377], ["O", 0.8743, 0.4544, 0.9567], ["O", 0.854, 0.558, 0.2921], ["O", 0.2416, 0.0537, 0.3063], ["O", 0.9439, 0.9029, 0.4656], ["O", 0.0522, 0.6491, 0.6742], ["Hf", 0.8013, 0.9965, 0.4904], ["Hf", 0.3881, 0.3183, 0.0237], ["O", 0.3397, 0.5045, 0.9917], ["N", 0.2872, 0.1342, 0.7091], ["O", 0.3298, 0.6189, 0.7216], ["N", 0.2413, 0.2957, 0.4065], ["Hf", 0.6, 0.7124, 0.387], ["O", 0.9731, 0.8601, 0.9792], ["Hf", 0.0825, 0.0519, 0.7057], ["Hf", 0.1827, 0.5643, 0.5945], ["Hf", 0.6466, 0.5641, 0.6557], ["Hf", 0.88, 0.2057, 0.2583], ["N", 0.0891, 0.4245, 0.8186], ["O", 0.3441, 0.897, 0.1828], ["O", 0.4003, 0.9252, 0.6553], ["O", 0.3236, 0.9748, 0.9382], ["Hf", 0.4195, 0.753, 0.6108], ["O", 0.3579, 0.6496, 0.1841], ["O", 0.5751, 0.0014, 0.1027], ["Hf", 0.1817, 0.434, 0.2678], ["Hf", 0.2678, 0.7221, 0.3385], ["O", 0.4549, 0.1297, 0.4441]]}, "run_times": ["r²SCAN and HSE06 on the channel's crystal in our DFT code (8 atoms): 40 s on 16 vCPUs (AMD EPYC).", "melt, quench and vibrations of the glass with PET-MAD, 6 runs (107 atoms): 871 to 2,624 s each on 4 vCPUs (AMD EPYC, Intel Xeon).", "r²SCAN relaxation of the glass in our DFT code, 6 runs (107 atoms): 244 to 1,054 s each on 16 vCPUs (AMD EPYC, Intel Xeon).", "levels of the glass in our DFT code, once with HSE06 and twice with dielectric-dependent PBE0, 6 runs (107 atoms): 476 to 722 s each on 16 vCPUs (AMD EPYC, Intel Xeon).", "melt and quench of the insulator on the channel with PET-MAD, 10 runs (221 atoms): 523 to 1,622 s each on 16 vCPUs (AMD EPYC, Intel Xeon).", "r²SCAN relaxation of the stack in our DFT code, 10 runs (221 atoms): 189 to 489 s each on 16 vCPUs (AMD EPYC)."]}